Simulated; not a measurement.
{"formula": "AgZnAl2", "space_group": "R-3m", "property": "Bader charges", "method": {"name": "r²SCAN, with Bader's analysis of the density", "program": "our DFT code", "known_error": "In our tests on over 100 crystals, our DFT code's and VASP's mean charges of an element differed by 0.01 e in the median, and by about 0.3 e at most, in perchlorates, where our DFT code's match a calculation with all the electrons."}, "notes": ["A Bader charge is not an oxidation state: in a salt it's usually smaller, and in an alloy it also counts how the atoms share the space.", "Our own script averages the atoms' charges, and gives any maximum of the density on a bond between two like atoms of a non-metal or metalloid to those atoms.", "Electrons between the atoms, as in an electride, count as an atom's unless the density has a maximum there."], "values": {"mean_charges_e": {"Ag": -0.84, "Zn": -0.66, "Al": 0.75}, "mean_basin_volumes_Å3": {"Ag": 20.3, "Zn": 18.0, "Al": 12.8}}, "structure": {"cell": {"a": 2.933, "c": 25.709}, "sites": [["Ag", "3a", 0, 0, 0], ["Zn", "3b", 0, 0, 0.5], ["Al", "6c", 0, 0, 0.2482]], "relaxed_in": "r²SCAN", "starting_structure": "a calculated one from the Alexandria database"}, "ground_state": {"method": "r²SCAN", "program": "our DFT code", "energy_above_hull_meV_per_atom": 28, "magnetic_order": "none"}, "run_times": {"this_property": ["Our DFT code, r²SCAN single point with Bader charges (4 atoms, 3,456 k-points): 18 s on 4 vCPUs (AMD EPYC)."]}}